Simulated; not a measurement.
{"formula": "Mg2CoRuAs2", "space_group": "Ibam", "property": "electric field gradients and quadrupole couplings", "method": {"name": "r²SCAN", "program": "dft", "known_error": "In our tests on 74 crystals, none a known magnet or with a U, 83 quadrupole couplings lay typically 10% from the measured ones, but small ones can be far off, and in four salts with nearly degenerate d orbitals Fe's Mössbauer splittings were mostly 1.6 to 3 times too large."}, "notes": ["The gradients are for atoms at rest. Vzz is the tensor's principal value of largest size. A coupling is the size of eQVzz/h, for the isotope's tabulated quadrupole moment Q (Stone, IAEA, INDC(NDS)-0833, 2021).", "The gradients are those of the magnetic state, whose order, uneven filling of the orbitals or slight distortion can give a site a gradient or an asymmetry that the structure's symmetry forbids. Where it makes a site's atoms differ, the largest is given. An NQR line leaves out the hyperfine field of that order, which would split it.", "The remaining notes are on the crystal's structure and ground state.", "r²SCAN puts the magnetic metals Cr, Fe and Co too low in energy beside many of their compounds, so one that has been made can seem unstable, most of all where that element is among its competing phases.", "r²SCAN can give a metal moments that are too large, or that the real one lacks, and can choose the wrong order."], "caution": "Some of these results are doubtful; see the notes after them.", "structure": {"cell": {"a": 5.633, "b": 11.927, "c": 5.769}, "sites": [["Mg", "8j", 0.2485, 0.1568, 0], ["Co", "4a", 0, 0, 0.25], ["Ru", "4b", 0.5, 0, 0.25], ["As", "8j", 0.2369, 0.8835, 0]], "relaxed_in": "r²SCAN", "starting_structure": "a calculated one from the Alexandria database"}, "values": {"sites": {"Mg": {"Vzz_1e21_V_per_m2": -1.36, "asymmetry": 0.11, "isotope": "25Mg", "quadrupole_coupling_size_MHz": 6.55, "highest_NQR_line_MHz": 1.96}, "Co": {"Vzz_1e21_V_per_m2": -1.86, "asymmetry": 0.4, "isotope": "59Co", "quadrupole_coupling_size_MHz": 18.9, "highest_NQR_line_MHz": 3.99}, "Ru": {"Vzz_1e21_V_per_m2": -2.61, "asymmetry": 0.53, "isotope": "101Ru", "quadrupole_coupling_size_MHz": 29.0, "highest_NQR_line_MHz": 8.28}, "As": {"Vzz_1e21_V_per_m2": -8.09, "asymmetry": 0.11, "Vzz_axis": "along b", "isotope": "75As", "quadrupole_coupling_size_MHz": 60.8, "highest_NQR_line_MHz": 30.5}}}, "ground_state": {"method": "r²SCAN", "program": "dft", "energy_above_hull_meV_per_atom": 115, "magnetic_order": "antiferromagnetic"}, "notes_on_the_results": {"notes": ["Among the atoms of As, Vzz lies along 2 different directions.", "By Löwdin's projections, As's p orbital along the axis of Vzz holds 1.49 electrons, and the two across it 1.36 each on average. These counts move charge from anions to cations, so they compare only between sites with like neighbours, and to about 0.03 electron. In our tests an imbalance of under 0.2 electron followed the gradient poorly.", "At Mg, Co and Ru, a coarser mesh of k-points may change the gradient by up to a quarter, or by 0.04 × 10²¹ V/m² where it is small."]}, "run_times": {"this_property": ["r²SCAN single point with electric field gradients, 2 runs (24 atoms, spin-polarised): 74 s (240 k-points) and 4.1 min (480 k-points) on 16 vCPUs (AMD EPYC).", "r²SCAN single point (24 atoms, 288 k-points, spin-polarised): 3.0 min on 16 vCPUs (AMD EPYC).", "Together these used 2.2 vCPU-hours."]}}